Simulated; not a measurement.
{"what": "The passage of one Mn atom through graphene with no defect, at 2% biaxial tension.", "series": ["Metals through graphene with no defect, at 2% biaxial tension (the metal changes)", "Mn through graphene with no defect, under biaxial tension (the strain changes)"], "method": "Plane-wave PAW DFT in our DFT code, with a smooth cutoff about 480 eV, Gaussian smearing of 0.05 eV, a dipole correction and a search for lower electronic states at each minimum and top. Structures, and every value that names no other method, are from r²SCAN+rVV10 on a shifted 2×2 k-mesh, at its own lattice constant. The values of HSE06+rVV10, rev-vdW-DF2, RPBE are single points at those structures, and not their own minima or saddles. HSE06's rVV10 has our DFT code's own fitted damping. RPBE has no dispersion. Each value under energies includes the change that r²SCAN+rVV10 gave on a shifted 4×4 k-mesh. The periodic cell is neutral, with one guest, and the sheet free-standing, with no substrate, metal film or field. Energies are static, with no zero-point or thermal terms, and with collinear spin and no spin–orbit coupling.", "search": "The learned potential PET-MAD-S 1.6 proposed the structures: it dropped the atom on up to ten spots of each face (or of one, where they're alike) and put it at 16 random places in the sheet, all within 2.3 Å of the cell's middle, and relaxed 9 ways through, of which 2 had their minima relaxed in DFT. The minima and tops given here were then relaxed in r²SCAN+rVV10, with every atom free and the cell fixed, the tops by a climbing elastic band. The atom was also dropped on any of the usual sites that those lacked in r²SCAN+rVV10 itself. The path is the lowest over all those hops, which may be joined through copies by symmetry. Hops that looked far lower than the highest weren't climbed. No path was tried on which the atom stays behind in place of one of the sheet's, so a lower route may exist.", "lab_check": "The barriers are unchecked, as we found no measured one for a metal's passage through a known opening. Against related measurements, mostly on supported sheets or bulk crystals, r²SCAN+rVV10 missed two of our marks. Taking a top under the free atom's energy plus 0.3 eV as passable, it gave 4 of 5 reported outcomes (3 of them inferred with DFT's help), but not the only one that was blocked, Au at bilayer silica. For K on graphene it gave a binding 46% (0.46 eV) stronger, and a height just over 7% lower, than those on graphite, against marks of 25% and 7%. It met our marks on 6 bond lengths in graphene's holes (1.2% off on average; 4 are EXAFS fits of N-doped carbon powders) and on adatoms' sites and magnetism (5 of 6 right, but not Co's site).", "known_errors": "The search can miss a lower path or minimum. A second one, with other random starts and twice the effort, moved 5 of 58 random cases' barriers by over 0.1 eV: one down by 0.4 eV (53%), and four up by 8 to 14%. Another learned potential led DFT to a barrier over 0.1 eV lower in 2 of 27 (by 4 to 5%), and to such a deeper minimum in 1 of 28 (by 7% of its binding). Cells about twice as large moved 10 barriers by 0.05 eV on average (1.5% of their mean, but 45% of the smallest), and their binding energies by up to 7%, though the cases that depend most on the k-mesh weren't among them. In 4 cases VASP, on the same structures, differed by up to 0.02 eV in the barrier (at most 8%) and up to 0.13 eV in the binding energy (29% of that one).", "definitions": "A minimum counts if the guest has pulled none of the sheet's atoms from its place, or else only where no other was found. A landing is the lowest such one that an atom dropped from that side relaxed into, which can lie within the sheet, or at which the proposed paths stopped at over 0.5 Å from the middle on that side, if the way from there has the same top. A barrier is the path's top over that landing, so it leaves out the energy to get away again afterwards. The binding energy is the free atom's and the empty sheet's, less that of the deepest minimum that counts, which needn't lie on the path. A height is over the sheet's middle plane, as that lies about the atom. The solid metal is Mn started in its antiferromagnetic γ form, which in r²SCAN+rVV10 slides to bcc.", "doubts": ["Some of these results are doubtful; see the notes after them."], "empty_sheet": {"cell": "C72", "unstrained_lattice_constant_A": 2.455, "faces_are_alike": true, "widest_straight_channel_radius_to_the_nuclei_A": 1.45, "buckling_A": 0.0, "cell_moment_muB": {"r²SCAN+rVV10": 0.0, "HSE06+rVV10": 0.0, "rev-vdW-DF2": 0.0, "RPBE": 0.0}, "work_function_of_the_upper_face_eV": 4.44}, "free_atom_moment_muB": {"r²SCAN+rVV10": 5.0, "HSE06+rVV10": 5.0, "rev-vdW-DF2": 5.0, "RPBE": 5.0}, "outcome": "In r²SCAN+rVV10 the cell's moment is 5 μB at the upper landing and 3 at the top, so the barrier assumes that the spin changes freely on the way.", "energies": {"barrier_from_above_eV": {"r²SCAN+rVV10": 7.65, "HSE06+rVV10": 8.31, "rev-vdW-DF2": 6.89, "RPBE": 7.23}, "binding_energy_eV": {"r²SCAN+rVV10": 0.58, "HSE06+rVV10": 0.21, "rev-vdW-DF2": 0.33, "RPBE": -0.09}, "top_over_the_free_atom_eV": {"r²SCAN+rVV10": 7.07, "HSE06+rVV10": 8.1, "rev-vdW-DF2": 6.55, "RPBE": 7.32}, "deepest_minimum_over_the_solid_metal_eV": {"r²SCAN+rVV10": 2.87}, "top_over_the_solid_metal_eV": {"r²SCAN+rVV10": 10.53}}, "agreement": {"barrier_from_above": "The 4 functionals span 1.42 eV (19% of r²SCAN+rVV10's value), and agree on the sign.", "binding_energy": "The 4 functionals span 0.67 eV (116% of r²SCAN+rVV10's value), and differ in sign.", "top_over_the_free_atom": "The 4 functionals span 1.55 eV (22% of r²SCAN+rVV10's value), and agree on the sign."}, "rates": {"about": "log₁₀ of the passages a second of an atom at the upper landing, by Arrhenius's law with an assumed, and not calculated, attempt frequency of 10¹³ per second. It leaves out getting away on the far side, and the atom's leaving by easier ways.", "at_100_C": {"r²SCAN+rVV10": -90.3, "HSE06+rVV10": -99.2, "rev-vdW-DF2": -80.1, "RPBE": -84.6, "spread_in_decades": 19.2}, "at_400_C": {"r²SCAN+rVV10": -44.3, "HSE06+rVV10": -49.2, "rev-vdW-DF2": -38.6, "RPBE": -41.1, "spread_in_decades": 10.6}}, "landing_from_above": {"height_A": 2.03, "nearest_neighbours_A": {"C": [2.5, 2.5, 2.5, 2.5, 2.51, 2.51]}, "guest_hirshfeld_moment_muB": 5.5, "guest_bader_charge_e": 0.66, "largest_move_of_a_sheet_atom_A": 0.02, "cell_moment_muB": {"r²SCAN+rVV10": 5.01, "HSE06+rVV10": 5.0, "rev-vdW-DF2": 5.0, "RPBE": 5.0}, "about_the_moments": "On the finer k-mesh r²SCAN+rVV10 gives the cell 5.79 μB, so these moments, and the splitting of any levels, come partly from the coarser one.", "work_function_of_the_upper_face_eV": 3.77}, "top_of_the_path": {"height_A": -0.14, "nearest_neighbours_A": {"C": [1.8, 1.8, 1.83, 1.83, 2.1, 2.1]}, "guest_hirshfeld_moment_muB": 2.68, "guest_bader_charge_e": 1.22, "sheet_bonds_opened": ["C–C from 1.45 to 2.66 Å", "C–C from 1.45 to 2.66 Å"], "largest_move_of_a_sheet_atom_A": 1.37, "cell_moment_muB": {"r²SCAN+rVV10": 3.0, "HSE06+rVV10": 3.0, "rev-vdW-DF2": 3.0, "RPBE": 3.0}, "work_function_of_the_upper_face_eV": 4.54, "energy_of_bending_the_sheet_alone_eV": 11.58}, "path": {"about": "From above to below, in r²SCAN+rVV10, without the finer mesh. Energies count from the landing from above, and the images' include the smearing's entropy.", "steps": [{"minimum_eV": 0.0, "height_A": 2.03, "nearest_neighbours_A": {"C": [2.5, 2.5, 2.5, 2.5, 2.51, 2.51]}}, {"hop": "climbed", "top_eV": 7.55, "images_height_A": [2.03, 1.75, 1.02, -0.14, -1.52, -2.08, -1.27, -1.77, -2.03], "images_eV": [0.0, 1.11, 5.91, 7.55, 2.55, 0.19, 6.36, 1.45, 0.0], "images_cell_moment_muB": [5.0, 5.0, 3.0, 3.0, 4.9, 5.0, 5.0, 5.0, 5.0], "its_dips_relaxed": [{"minimum_eV": 0.0, "height_A": -2.03, "nearest_neighbours_A": {"C": [2.49, 2.5, 2.5, 2.51, 2.51, 2.52]}}]}, {"minimum_eV": 0.0, "height_A": -2.03, "nearest_neighbours_A": {"C": [2.5, 2.5, 2.5, 2.5, 2.51, 2.51]}}]}, "structures": {"about": "Cartesian positions in Å, from r²SCAN+rVV10, of the guest and of 24 of the sheet's atoms about its way.", "cell": [[15.023, 0.0, 0.0], [-7.512, 13.01, 0.0], [0.0, 0.0, 14.0]], "empty": ["C 0.00 1.45 0.00", "C 1.25 0.72 0.00", "C -1.25 3.61 0.00", "C 0.00 2.89 0.00", "C 2.50 -2.89 0.00", "C 1.25 -0.72 0.00", "C 2.50 -1.45 0.00", "C 2.50 1.45 0.00", "C 1.25 3.61 0.00", "C 2.50 2.89 0.00", "C -5.01 -1.45 0.00", "C -5.01 1.45 0.00", "C -3.76 0.72 0.00", "C -2.50 -2.89 0.00", "C -1.25 -3.61 0.00", "C -3.76 -0.72 0.00", "C -2.50 -1.45 0.00", "C -2.50 1.45 0.00", "C -1.25 0.72 0.00", "C -2.50 2.89 0.00", "C 0.00 -2.89 0.00", "C 1.25 -3.61 0.00", "C -1.25 -0.72 0.00", "C 0.00 -1.45 0.00"], "landing_from_above": ["Mn -0.01 0.00 2.02", "C 0.00 1.46 -0.02", "C 1.26 0.73 -0.02", "C -1.25 3.62 0.00", "C 0.00 2.90 0.00", "C 2.51 -2.90 0.00", "C 1.26 -0.73 -0.01", "C 2.51 -1.45 0.00", "C 2.51 1.45 0.00", "C 1.25 3.62 0.00", "C 2.51 2.90 0.00", "C -5.01 -1.45 0.00", "C -5.01 1.45 0.00", "C -3.76 0.72 0.00", "C -2.51 -2.90 -0.01", "C -1.25 -3.62 0.00", "C -3.76 -0.72 0.00", "C -2.51 -1.45 -0.01", "C -2.51 1.45 -0.01", "C -1.26 0.73 -0.02", "C -2.51 2.90 0.00", "C 0.00 -2.90 -0.01", "C 1.25 -3.62 0.00", "C -1.26 -0.73 -0.02", "C 0.00 -1.46 -0.02"], "top_of_the_path": ["Mn -1.99 0.00 0.12", "C 0.23 1.50 0.70", "C 1.42 0.74 0.43", "C -1.26 3.60 0.13", "C 0.03 2.89 0.30", "C 2.53 -2.90 0.07", "C 1.42 -0.73 0.43", "C 2.59 -1.46 0.12", "C 2.59 1.46 0.12", "C 1.26 3.61 0.11", "C 2.53 2.90 0.07", "C -5.12 -1.48 -0.28", "C -5.12 1.48 -0.28", "C -3.88 0.81 -0.35", "C -2.58 -2.96 -0.07", "C -1.26 -3.60 0.13", "C -3.88 -0.81 -0.34", "C -2.73 -1.60 -0.23", "C -2.73 1.60 -0.24", "C -0.73 0.67 1.26", "C -2.58 2.96 -0.07", "C 0.03 -2.89 0.30", "C 1.26 -3.61 0.11", "C -0.73 -0.67 1.26", "C 0.23 -1.50 0.70"]}, "notes_on_the_results": {"doubts": ["The finer k-mesh moved r²SCAN+rVV10's binding energy from 0.46 to 0.58 eV, so it probably depends on the cell's size too."]}, "run_times": ["relaxation with r²SCAN+rVV10 in our DFT code (2 atoms): 4 s on 8 vCPUs (AMD EPYC).", "starting structures, relaxed by the learned potential PET-MAD-S 1.6 (72 atoms): 87 s on 4 vCPUs (AMD EPYC).", "r²SCAN+rVV10 relaxations in our DFT code, with searches for lower electronic states, 9 runs (72 to 73 atoms): 101 to 398 s each on 16 vCPUs (AMD EPYC, Intel Xeon, Intel Xeon 6975P-C).", "a search for resting places and paths, by the learned potential PET-MAD-S 1.6 (73 atoms): 695 s on 8 vCPUs (AMD EPYC).", "r²SCAN+rVV10 climbing elastic band in our DFT code, with a search for lower electronic states at its top, 2 runs (73 atoms): 3,451 to 3,584 s each on 16 vCPUs (Intel Xeon).", "single points in our DFT code, with searches for lower electronic states, by r²SCAN+rVV10, rev-vdW-DF2, RPBE, 4 runs (1 to 73 atoms): 38 to 1,309 s each on 16 vCPUs (AMD EPYC, AMD EPYC 9755, Intel Xeon).", "HSE06+rVV10 single point in our DFT code, started from r²SCAN+rVV10's, with searches for lower electronic states, 3 runs (72 to 73 atoms): 27 to 36 s each on one H100.", "single points in our DFT code, with searches for lower electronic states, by r²SCAN+rVV10 (72 atoms): 400 s on 16 vCPUs (Intel Xeon).", "HSE06+rVV10 single point in our DFT code, started from r²SCAN+rVV10's, with searches for lower electronic states (1 atoms): 14 s on one H200.", "r²SCAN+rVV10 relaxation of the solid metal in our DFT code (2 atoms): 13 s on 8 vCPUs (AMD EPYC)."]}